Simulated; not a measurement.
{"formula": "La4AuN2", "space_group": "Cmcm", "property": "Bader charges", "method": {"name": "r²SCAN, with Bader's analysis of the density", "program": "our DFT code", "known_error": "In our tests on over 100 crystals, our DFT code's and VASP's mean charges of an element differed by 0.01 e in the median, and by about 0.3 e at most, in perchlorates, where our DFT code's match a calculation with all the electrons."}, "notes": ["Sites are numbered by element in the order of the structure's list, and are given only where an element's atoms differ by 0.05 e or more.", "A Bader charge is not an oxidation state: in a salt it's usually smaller, and in an alloy it also counts how the atoms share the space.", "Our own script averages the atoms' charges, and gives any maximum of the density on a bond between two like atoms of a non-metal or metalloid to those atoms.", "Electrons between the atoms, as in an electride, count as an atom's unless the density has a maximum there.", "The values leave out spin–orbit coupling.", "The remaining notes are on the crystal's structure and ground state.", "r²SCAN can give a metal moments that are too large, or that the real one lacks, and can choose the wrong order."], "caution": "The crystal's structure or ground state is in some doubt; see the notes after the results.", "values": {"mean_charges_e": {"La": 1.39, "Au": -1.91, "N": -1.82}, "charges_of_unlike_sites_e": {"La1": 1.59, "La2": 0.99, "La3": 1.48}, "mean_basin_volumes_Å3": {"La": 24.1, "Au": 35.9, "N": 17.3}}, "structure": {"cell": {"a": 3.795, "b": 12.73, "c": 13.81}, "sites": [["La", "4a", 0, 0, 0], ["La", "4c", 0, 0.4288, 0.25], ["La", "8f", 0, 0.2627, 0.6073], ["Au", "4c", 0, 0.1107, 0.25], ["N", "8f", 0, 0.3607, 0.049]], "relaxed_in": "r²SCAN", "starting_structure": "a calculated one from the Alexandria database"}, "ground_state": {"method": "r²SCAN", "program": "our DFT code", "energy_above_hull_meV_per_atom": 95, "magnetic_order": "ferromagnetic", "kind_of_order_is_decided_in_this_method": false}, "notes_on_the_results": {"notes": ["The remaining notes are on the crystal's structure and ground state.", "The magnetic order is undecided, since a rougher run with opposed spins, which are slight within the atomic spheres, ended near or below parallel spins and wasn't followed up."]}, "run_times": {"this_property": ["Our DFT code, r²SCAN single point with Bader charges (14 atoms, 324 k-points, spin-polarised): 58 s on 16 vCPUs (AMD EPYC)."]}}